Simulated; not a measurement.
{"material": "amorphous SiO₂/largely crystalline HfO₂ with an oxide layer of 75% Sc and 25% Nb", "family": "dipole layers between amorphous silica and largely crystalline hafnia", "design": {"dopant": "Sc", "codopant": "Nb", "share": 25}, "added_cations_1e14_per_cm2": {"Nb": 1.81, "Sc": 5.44}, "method": "Learned potentials made this structure. NEP89 quenched the two films, and PET-MAD relaxed them, and then, with every mass set to 25 u, melted the middle of the stack at 5000 K, held it at 3200 K for 4.5 ps, cooled it to 1400 K in 9 ps and then to 100 K, and relaxed it. r²SCAN at 500 eV (PAW, Γ point, dipole correction) then relaxed it for up to 12 steps, towards 0.12 eV/Å. Atoms tagged 0 stayed where the potentials put them, and those tagged 2 moved as one body. The undoped stacks' and crystalline oxides' values were calculated beforehand in the DFT code, with the same PAW files. A threshold shift is the vacuum step of a blank, which is the same stack with a layer of HfO₂, less this stack's.", "check_against_measurements": "This method missed its check: for six elements, differences between mean shifts were 0.32 V off, where 0.25 was allowed and predicting no change gives 0.44. That supports a large change's direction, and not its size. The other quantities are unchecked. No measured shift was compared for Nb. Measured with Sc alone, in other stacks: −0.05 V for a whole film of its oxide, with fixed charge taken out (Adachi et al., ECS Transactions 11(4), 157, 2007).", "limits": "There is no silicon channel, gate metal or fixed charge, and the layer was put at the interface by hand. The potentials have no explicit long-range electrostatics. PET-MAD's energies favour large dipoles more than r²SCAN's do, so it probably exaggerates differences between layers. The slab's free faces can set its gap. The melt's height is fixed by an assumed volume for each oxide, which the added thickness mostly repeats.", "note": "This is one small glass. Its step scatters from glass to glass by 0.6 to 1.2 V, depending on the layer, so only the mean of many is a prediction. A state's shares are as the DFT code divides it among the atoms, and another division would give other shares.", "zero_of_the_shifts": "The blank only adds HfO₂ to HfO₂, which should shift nothing, yet its vacuum step lies 0.26 ± 0.05 V from that of the stack with no layer, for an unknown cause. So the zero of these shifts is unsure by about that much, and those from the blank were mostly more negative than the measured ones. This layer's mean shift is negative from the blank and positive from the stack with no layer, so the calculation doesn't show which way it moves a threshold.", "threshold_shift_of_all_cells_V": {"mean": -0.209, "standard_error": 0.058, "cells": 128, "mean_from_the_stack_with_no_layer": 0.055}, "r2SCAN": {"vacuum_step_hafnia_less_silica_eV": -0.879, "slab_gap_eV": 3.33, "highest_filled_state_shares": {"O": 0.95, "Si": 0.0, "Hf": 0.05, "Sc": 0.0, "Nb": 0.0}, "lowest_empty_state_shares": {"O": 0.33, "Si": 0.01, "Hf": 0.04, "Sc": 0.05, "Nb": 0.57}, "threshold_shift_V": -0.544, "largest_force_left_eV_per_angstrom": 0.103, "dopants": {"Nb": {"effective_coordination_number": 4.53, "oxygen_bond_angstrom": 1.914, "share_of_its_oxygens_on_Si": 0.22, "share_of_its_oxygens_on_Hf": 0.67}, "Sc": {"effective_coordination_number": 4.69, "oxygen_bond_angstrom": 2.057, "share_of_its_oxygens_on_Si": 0.36, "share_of_its_oxygens_on_Hf": 0.6}}, "Si_O_Si_bridges": 42, "oxygens_on_one_Si": 12, "O_O_bonds": 0}, "structure_from_the_learned_potentials": {"cell_angstrom": [10.5, 10.5, 29.0], "elements": "O O Si O O O O O O Si Si O Si Si Si O O O Si O O O Si O O O Si Si O O Si O O O Si O Si O O Si O O O O O Si O Si O Si Si O O Si Si Si O O O O O Si O O O O Si Si O O O O Hf Hf O Hf O O Hf O Hf O O Hf Hf O Hf O Hf O O O O O O Hf O O O O O Hf O Hf O O Hf Hf O O Hf O O O O O O O O O Hf O O O O Hf O O Hf Hf Hf O O Hf O Hf Hf O O O O O Hf O O O Sc O O O Sc Nb O O Sc Sc O Sc Nb O O O O O O Sc", "tags": "1000010001111101010001000001111010010001110111011001110010010001001010101112121211112221212222111111221111212121222121221211221211112222222211221111111111111111111111", "positions_angstrom": [[5.302, 4.502, 10.178], [2.27, 1.735, 8.397], [4.449, 5.534, 6.199], [8.019, 7.15, 5.207], [8.524, 3.012, 6.431], [9.908, 5.258, 10.375], [5.318, 6.712, 5.458], [0.569, 9.319, 8.647], [6.514, 10.289, 7.697], [2.898, 0.75, 9.581], [0.726, 7.696, 12.267], [5.806, 9.06, 9.749], [4.259, 3.236, 16.152], [0.59, 1.438, 11.521], [6.81, 8.898, 8.514], [7.988, 1.858, 13.112], [5.598, 1.404, 5.834], [8.334, 9.002, 9.126], [6.651, 0.181, 6.099], [6.735, 7.722, 7.404], [9.37, 0.597, 7.85], [3.384, 1.828, 16.423], [8.494, 4.187, 7.544], [1.124, 5.967, 8.322], [9.398, 8.479, 6.898], [2.342, 7.92, 7.176], [1.857, 1.486, 6.809], [9.693, 3.655, 10.16], [4.391, 0.921, 10.246], [2.217, 6.933, 12.65], [8.192, 1.514, 11.525], [7.057, 4.287, 8.244], [3.95, 4.824, 12.42], [2.818, 5.676, 6.105], [5.484, 4.293, 8.589], [1.601, 4.697, 13.632], [4.62, 2.615, 6.332], [8.17, 0.663, 5.662], [8.886, 5.684, 7.128], [5.455, 8.046, 12.582], [9.93, 6.927, 12.849], [5.262, 6.875, 11.47], [1.88, 10.378, 6.577], [4.633, 7.855, 13.972], [0.468, 2.848, 10.698], [0.821, 6.004, 9.954], [4.791, 5.529, 7.794], [2.407, 5.313, 12.385], [6.994, 7.901, 13.16], [1.972, 9.331, 7.81], [1.638, 6.504, 6.856], [8.356, 3.002, 10.826], [0.738, 1.799, 13.08], [5.294, 5.247, 11.622], [9.27, 1.555, 6.527], [6.573, 7.714, 5.785], [0.718, 7.488, 10.623], [0.367, 1.914, 6.25], [4.869, 4.063, 5.599], [6.9, 0.726, 10.956], [4.868, 2.918, 7.933], [9.285, 6.987, 6.245], [3.149, 9.836, 8.802], [6.594, 4.854, 12.537], [9.59, 3.572, 8.572], [6.321, 9.27, 5.312], [5.542, 10.36, 10.715], [9.541, 9.507, 8.153], [1.838, 0.68, 10.812], [3.066, 2.214, 6.012], [1.949, 5.182, 10.814], [0.346, 6.641, 5.854], [4.826, 4.206, 19.596], [8.502, 4.471, 19.659], [3.135, 3.175, 19.484], [3.171, 0.73, 22.256], [8.579, 3.599, 17.834], [8.421, 9.822, 21.778], [5.005, 9.912, 19.556], [6.67, 7.417, 23.791], [1.412, 1.2, 15.841], [1.09, 9.037, 13.047], [10.224, 3.422, 19.835], [1.5, 5.156, 15.603], [10.171, 5.978, 22.267], [3.167, 4.604, 23.741], [8.424, 3.313, 23.364], [7.338, 6.225, 15.16], [4.922, 8.565, 23.362], [3.101, 5.705, 20.183], [1.422, 7.094, 21.975], [4.92, 1.848, 21.971], [4.921, 7.096, 21.973], [3.169, 9.854, 23.724], [10.229, 0.319, 20.139], [8.434, 4.859, 16.23], [3.232, 4.443, 16.161], [10.06, 0.716, 15.26], [3.625, 9.403, 17.708], [1.449, 8.063, 18.968], [10.169, 7.416, 23.79], [3.171, 5.977, 22.268], [8.832, 4.358, 14.182], [1.506, 4.261, 19.718], [6.715, 3.248, 19.535], [10.044, 5.995, 20.026], [6.67, 5.98, 22.265], [6.998, 2.26, 17.76], [10.175, 2.163, 23.784], [7.507, 2.934, 15.806], [8.421, 8.568, 23.362], [6.926, 8.76, 19.273], [8.426, 4.572, 21.785], [1.425, 1.848, 21.965], [1.416, 9.819, 21.777], [6.667, 0.574, 20.185], [6.673, 9.86, 23.734], [8.284, 0.661, 17.914], [4.926, 9.82, 21.778], [10.176, 4.606, 23.742], [1.411, 10.012, 19.396], [3.171, 2.16, 23.791], [4.792, 5.67, 18.254], [5.493, 0.675, 17.845], [4.916, 4.57, 21.785], [4.92, 3.313, 23.366], [0.682, 3.094, 15.686], [6.671, 4.606, 23.736], [10.318, 6.874, 18.265], [8.373, 10.06, 19.65], [6.308, 6.986, 18.658], [4.605, 7.955, 19.469], [8.42, 7.096, 21.973], [10.173, 0.728, 22.258], [6.671, 2.166, 23.787], [1.421, 8.563, 23.362], [6.671, 0.731, 22.259], [3.173, 7.414, 23.793], [10.17, 9.858, 23.733], [8.422, 1.847, 21.971], [6.689, 5.724, 20.187], [3.171, 0.243, 20.05], [1.424, 3.312, 23.363], [1.421, 4.568, 21.782], [5.255, 3.308, 17.44], [2.725, 10.214, 15.215], [8.225, 6.118, 13.25], [5.112, 9.552, 12.064], [8.204, 6.108, 18.064], [2.053, 7.077, 15.631], [6.776, 3.274, 13.958], [4.31, 0.007, 16.44], [5.79, 7.655, 16.787], [0.94, 0.3, 17.539], [2.597, 8.346, 14.268], [9.778, 2.47, 14.233], [5.661, 9.941, 15.305], [3.144, 6.904, 18.536], [6.594, 8.146, 15.234], [9.532, 8.777, 18.342], [8.194, 8.845, 15.707], [9.605, 0.722, 11.296], [1.474, 5.524, 18.089], [10.15, 5.858, 16.366], [5.026, 3.004, 14.761], [9.412, 10.064, 16.728]]}, "structure_after_r2SCAN": {"cell_angstrom": [10.5, 10.5, 29.0], "elements": "O O Si O O O O O O Si Si O Si Si Si O O O Si O O O Si O O O Si Si O O Si O O O Si O Si O O Si O O O O O Si O Si O Si Si O O Si Si Si O O O O O Si O O O O Si Si O O O O Hf Hf O Hf O O Hf O Hf O O Hf Hf O Hf O Hf O O O O O O Hf O O O O O Hf O Hf O O Hf Hf O O Hf O O O O O O O O O Hf O O O O Hf O O Hf Hf Hf O O Hf O Hf Hf O O O O O Hf O O O Sc O O O Sc Nb O O Sc Sc O Sc Nb O O O O O O Sc", "tags": "1000010001111101010001000001111010010001110111011001110010010001001010101112121211112221212222111111221111212121222121221211221211112222222211221111111111111111111111", "positions_angstrom": [[5.279, 4.461, 10.167], [2.27, 1.735, 8.397], [4.449, 5.534, 6.199], [8.019, 7.15, 5.207], [8.524, 3.012, 6.431], [9.916, 5.233, 10.392], [5.318, 6.712, 5.458], [0.569, 9.319, 8.647], [6.514, 10.289, 7.697], [2.922, 0.754, 9.569], [0.754, 7.698, 12.227], [5.791, 9.036, 9.73], [4.364, 3.187, 16.031], [0.619, 1.409, 11.5], [6.81, 8.898, 8.514], [8.046, 1.795, 13.059], [5.598, 1.404, 5.834], [8.334, 9.001, 9.124], [6.651, 0.181, 6.099], [6.735, 7.722, 7.404], [9.37, 0.597, 7.85], [3.454, 1.814, 16.339], [8.494, 4.187, 7.544], [1.124, 5.967, 8.322], [9.398, 8.479, 6.898], [2.342, 7.92, 7.176], [1.857, 1.486, 6.809], [9.701, 3.63, 10.159], [4.425, 0.928, 10.213], [2.238, 6.918, 12.597], [8.232, 1.448, 11.48], [7.057, 4.287, 8.244], [3.96, 4.805, 12.406], [2.818, 5.676, 6.105], [5.484, 4.293, 8.589], [1.596, 4.673, 13.56], [4.62, 2.615, 6.332], [8.17, 0.663, 5.662], [8.886, 5.684, 7.128], [5.464, 8.018, 12.502], [9.967, 6.943, 12.824], [5.226, 6.855, 11.389], [1.88, 10.378, 6.577], [4.678, 7.804, 13.904], [0.476, 2.825, 10.688], [0.826, 5.988, 9.945], [4.791, 5.529, 7.794], [2.421, 5.298, 12.341], [7.021, 7.877, 13.017], [1.972, 9.331, 7.81], [1.638, 6.504, 6.856], [8.365, 2.943, 10.788], [0.779, 1.764, 13.054], [5.287, 5.236, 11.59], [9.27, 1.555, 6.527], [6.573, 7.714, 5.785], [0.728, 7.477, 10.588], [0.367, 1.914, 6.25], [4.869, 4.063, 5.599], [6.932, 0.665, 10.923], [4.868, 2.918, 7.933], [9.285, 6.987, 6.245], [3.149, 9.836, 8.802], [6.607, 4.849, 12.462], [9.59, 3.572, 8.572], [6.321, 9.27, 5.312], [5.547, 10.343, 10.69], [9.541, 9.507, 8.153], [1.881, 0.674, 10.804], [3.066, 2.214, 6.012], [1.969, 5.162, 10.772], [0.346, 6.641, 5.854], [4.968, 4.168, 19.437], [8.644, 4.418, 19.498], [3.275, 3.133, 19.305], [3.322, 0.663, 22.09], [8.695, 3.565, 17.676], [8.572, 9.755, 21.612], [5.15, 9.86, 19.405], [6.82, 7.35, 23.625], [1.498, 1.188, 15.708], [1.142, 9.042, 12.985], [10.37, 3.384, 19.654], [1.602, 5.12, 15.547], [10.321, 5.91, 22.102], [3.318, 4.536, 23.575], [8.575, 3.246, 23.198], [7.415, 6.217, 15.042], [5.073, 8.498, 23.196], [3.241, 5.654, 20.002], [1.573, 7.027, 21.809], [5.07, 1.781, 21.805], [5.072, 7.029, 21.807], [3.32, 9.787, 23.558], [10.382, 0.25, 19.974], [8.527, 4.855, 16.097], [3.384, 4.429, 15.983], [10.131, 0.717, 15.177], [3.711, 9.364, 17.556], [1.583, 8.0, 18.802], [10.32, 7.349, 23.624], [3.322, 5.91, 22.102], [8.87, 4.345, 14.042], [1.654, 4.217, 19.552], [6.858, 3.2, 19.389], [10.198, 5.947, 19.866], [6.821, 5.913, 22.099], [7.128, 2.212, 17.62], [10.326, 2.096, 23.618], [7.64, 2.886, 15.658], [8.572, 8.5, 23.196], [7.055, 8.705, 19.173], [8.577, 4.505, 21.619], [1.576, 1.78, 21.8], [1.567, 9.752, 21.611], [6.813, 0.535, 20.014], [6.824, 9.792, 23.568], [8.405, 0.605, 17.761], [5.077, 9.753, 21.612], [10.326, 4.539, 23.576], [1.564, 9.948, 19.236], [3.322, 2.093, 23.625], [4.942, 5.625, 18.088], [5.608, 0.633, 17.692], [5.067, 4.503, 21.619], [5.071, 3.246, 23.2], [0.748, 3.093, 15.622], [6.822, 4.539, 23.57], [10.453, 6.832, 18.113], [8.513, 10.011, 19.496], [6.441, 6.947, 18.516], [4.725, 7.908, 19.295], [8.57, 7.029, 21.807], [10.324, 0.661, 22.092], [6.822, 2.099, 23.621], [1.572, 8.496, 23.196], [6.822, 0.664, 22.093], [3.324, 7.347, 23.628], [10.321, 9.79, 23.567], [8.573, 1.78, 21.805], [6.818, 5.671, 20.03], [3.316, 0.19, 19.896], [1.574, 3.245, 23.198], [1.572, 4.501, 21.616], [5.392, 3.268, 17.289], [2.818, 10.218, 15.072], [8.258, 6.093, 13.129], [5.088, 9.534, 12.025], [8.324, 6.07, 17.921], [2.161, 7.057, 15.582], [6.84, 3.237, 13.851], [4.394, -0.012, 16.31], [5.89, 7.663, 16.671], [1.071, 0.226, 17.38], [2.653, 8.331, 14.196], [9.807, 2.465, 14.2], [5.731, 9.924, 15.152], [3.286, 6.86, 18.334], [6.664, 8.143, 15.101], [9.647, 8.714, 18.196], [8.276, 8.834, 15.533], [9.649, 0.675, 11.238], [1.608, 5.461, 17.896], [10.238, 5.846, 16.219], [5.111, 2.872, 14.64], [9.524, 9.995, 16.582]]}, "run_times": ["melt and quench of 2 cells with the learned potential PET-MAD, 64 runs (166 atoms): 2,977 to 4,756 s each on 4 vCPUs (AMD EPYC, Intel Xeon).", "r²SCAN relaxation, 128 runs (166 atoms): 106 to 1,069 s each on 16 vCPUs (AMD EPYC, Intel Xeon).", "HSE06 single point, 4 runs (166 atoms): 467 to 502 s each on 16 vCPUs (AMD EPYC)."]}